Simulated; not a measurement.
{"formula": "C17H15BrO3S", "space_group": "P-1", "property": "relaxed structure and formation energy", "method": {"name": "r²SCAN+rVV10", "program": "dft", "known_error": "On molecular and organic crystals with hydrogen in our tests, none with a Hubbard U, it put 14 formation energies 0.1 eV per atom below their measured enthalpies, and made volumes 5% too small, on average. Its competing phases and elements may have used any of our builds. Put on one zero, their energies agreed within 0.13 meV per atom in nine of ten, but about one magnetic run in fifty ended in another state."}, "notes": ["The hull is built from a list of measured and predicted phases of these elements, in the same method. Most of those were relaxed by a learned potential and then loosely by DFT, which in a few left the potential's cell as it was.", "The formation energy leaves out zero-point energy, which matters with so much hydrogen.", "The cohesive energy is relative to free atoms, and not to free molecules.", "An organic compound can lie far above the hull and still keep, since its bonds change only over high barriers.", "The groups are judged by their atoms' distances, and leave out bonds to metals.", "A label such as C1 counts that element's sites, in the structure's order.", "The formation energy is relative to graphite, H₂ molecules, O₂ molecules, orthorhombic S₈ and solid Br₂.", "Our list of phases has no other structure of this formula, so none was compared.", "In a crystal of molecules, the gap in r²SCAN+rVV10 was typically 35 to 45% narrower than by G₀W₀ in our tests."], "structure": {"cell": {"a": 7.902, "b": 9.808, "c": 9.97, "alpha": 78.73, "beta": 78.93, "gamma": 77.73}, "sites": [["C", "2i", 0.0292, 0.2943, 0.3944], ["C", "2i", 0.0725, 0.5625, 0.6371], ["C", "2i", 0.0966, 0.186, 0.3202], ["C", "2i", 0.1678, 0.1227, 0.5342], ["C", "2i", 0.1884, 0.072, 0.4094], ["C", "2i", 0.2168, 0.1141, 0.7779], ["C", "2i", 0.237, 0.0496, 0.6507], ["C", "2i", 0.25, 0.3839, 0.9725], ["C", "2i", 0.269, 0.2498, 0.0514], ["C", "2i", 0.2785, 0.6027, 0.1944], ["C", "2i", 0.2844, 0.9366, 0.3973], ["C", "2i", 0.3326, 0.9147, 0.6373], ["C", "2i", 0.3544, 0.8626, 0.5133], ["C", "2i", 0.3967, 0.4319, 0.8929], ["C", "2i", 0.4206, 0.7868, 0.0266], ["C", "2i", 0.4338, 0.1638, 0.0528], ["C", "2i", 0.4373, 0.6527, 0.1082], ["H", "2i", -0.0052, 0.4829, 0.6371], ["H", "2i", 0.0907, 0.185, 0.794], ["H", "2i", 0.1148, 0.547, 0.7372], ["H", "2i", 0.1219, 0.4502, 0.9725], ["H", "2i", 0.188, 0.5463, 0.558], ["H", "2i", 0.1723, 0.6224, 0.1333], ["H", "2i", 0.2241, 0.0335, 0.8697], ["H", "2i", 0.2309, 0.6601, 0.2822], ["H", "2i", 0.3198, 0.1762, 0.7684], ["H", "2i", 0.3029, 0.8927, 0.303], ["H", "2i", 0.3071, 0.49, 0.2352], ["H", "2i", 0.2918, 0.8528, 0.027], ["H", "2i", 0.3899, 0.85, 0.7242], ["H", "2i", 0.3814, 0.537, 0.832], ["H", "2i", 0.4474, 0.0589, 0.1139], ["O", "2i", 0.0711, 0.7163, 0.8897], ["O", "2i", 0.0702, 0.2568, 0.5247], ["O", "2i", 0.1035, 0.0383, 0.1345], ["S", "2i", 0.0826, 0.185, 0.1484], ["Br", "2i", 0.492, 0.6785, 0.5033]], "relaxed_in": "r²SCAN+rVV10", "before_relaxation": {"source": "a measured one from the Crystallography Open Database", "space_group": "P-1", "cell": {"a": 8.155, "b": 9.979, "c": 10.126, "alpha": 77.41, "beta": 77.11, "gamma": 76.01}, "sites": [["C", "2i", 0.028, 0.2945, 0.3904], ["C", "2i", 0.0746, 0.5626, 0.6429], ["C", "2i", 0.0972, 0.187, 0.3197], ["C", "2i", 0.1654, 0.1247, 0.5307], ["C", "2i", 0.1881, 0.0739, 0.409], ["C", "2i", 0.2069, 0.1169, 0.7723], ["C", "2i", 0.2333, 0.0529, 0.6462], ["C", "2i", 0.2524, 0.3827, 0.9737], ["C", "2i", 0.2707, 0.2498, 0.0523], ["C", "2i", 0.2839, 0.6074, 0.1937], ["C", "2i", 0.2844, 0.9392, 0.399], ["C", "2i", 0.3295, 0.9191, 0.6342], ["C", "2i", 0.353, 0.866, 0.5132], ["C", "2i", 0.3968, 0.4284, 0.8944], ["C", "2i", 0.425, 0.7879, 0.0248], ["C", "2i", 0.4323, 0.1639, 0.0543], ["C", "2i", 0.441, 0.6561, 0.1063], ["H", "2i", 0.0108, 0.4935, 0.6363], ["H", "2i", 0.0894, 0.1716, 0.789], ["H", "2i", 0.0974, 0.5473, 0.7366], ["H", "2i", 0.142, 0.442, 0.974], ["H", "2i", 0.1838, 0.5523, 0.5778], ["H", "2i", 0.1937, 0.6266, 0.1384], ["H", "2i", 0.2255, 0.0424, 0.8516], ["H", "2i", 0.2427, 0.6575, 0.2718], ["H", "2i", 0.2886, 0.1785, 0.7585], ["H", "2i", 0.3018, 0.9, 0.3182], ["H", "2i", 0.3131, 0.5064, 0.2278], ["H", "2i", 0.3142, 0.8461, 0.0232], ["H", "2i", 0.3798, 0.8631, 0.7094], ["H", "2i", 0.3845, 0.5193, 0.8396], ["H", "2i", 0.4447, 0.0731, 0.1092], ["O", "2i", 0.0616, 0.7143, 0.8877], ["O", "2i", 0.0668, 0.2588, 0.5198], ["O", "2i", 0.1123, 0.0429, 0.1366], ["S", "2i", 0.0883, 0.187, 0.1496], ["Br", "2i", 0.4905, 0.6834, 0.5055]]}}, "values": {"formation_energy_eV_per_atom": -0.152, "energy_above_hull_meV_per_atom": 208, "cohesive_energy_eV_per_atom": 5.0, "band_gap_eV": 3.43, "gap_is_direct": false, "least_direct_gap_eV": 3.45, "density_g_per_cm3": 1.72, "volume_Å3_per_atom": 9.88, "magnetic_order": "none", "covalent_groups_of_non_metals_per_formula_unit": {"C17H15BrO3S": 1}, "dimensions_of_bonding": 0, "is_polar": false, "nearest_neighbours_Å": {"C–H": 1.08, "C–O": 1.36, "C–C": 1.37, "O–S": 1.44, "C–Br": 1.91}, "neighbours": {"C1 and C4": "1 O at 1.36 to 1.37 Å and 2 C at 1.37 to 1.47 Å", "C2, C6 and C10": "3 H at 1.09 to 1.10 Å and 1 C at 1.47 to 1.50 Å", "C3 and C9": "2 C at 1.37 to 1.44 Å (107 to 121° apart) and 1 S at 1.74 to 1.77 Å", "C5, C7 and C17": "3 C at 1.38 to 1.50 Å", "C8, C11, C12, C14, C15 and C16": "1 H at 1.08 to 1.09 Å and 2 C at 1.38 to 1.40 Å (C–C–C 116 to 121°)", "C13": "2 C at 1.38 and 1.40 Å (124° apart) and 1 Br at 1.91 Å", "H1, H2, H3, H4, H5, H6, H7, H8, H9, H10, H11, H12, H13, H14 and H15": "1 C at 1.08 to 1.10 Å", "O1 and O3": "1 S at 1.44 to 1.45 Å", "O2": "2 C at 1.36 and 1.37 Å (108° apart)", "S": "2 O at 1.44 and 1.45 Å (120° apart) and 2 C at 1.74 and 1.77 Å", "Br": "1 C at 1.91 Å"}, "lowest_mixture_of_other_formulas": [{"formula": "C", "share_of_atoms": 0.405}, {"formula": "(H3O)Br·2H2O", "space_group": "Cc", "share_of_atoms": 0.297, "formation_energy_eV_per_atom": -0.978, "structure_is_from": "the Materials Project"}, {"formula": "CH4", "space_group": "I-43m", "share_of_atoms": 0.27, "formation_energy_eV_per_atom": -0.258, "structure_is_from": "the Materials Project"}, {"formula": "S", "share_of_atoms": 0.027}], "energy_above_that_mixture_meV_per_atom": 208}, "measured": ["Measured at 173 K: a = 8.155 Å, b = 9.979 Å, c = 10.126 Å, α = 77.41°, β = 77.11° and γ = 76.01° (Choi et al., Acta Crystallographica E, 2014; COD 2239309). The relaxed volume is 4.7% smaller. In the measured cell, the relaxed fractional coordinates put every atom but H within 0.11 Å of its measured place, and every H within 0.29 Å. A measured place of H is often rough, above all where it was found with X-rays, which hardly see H and put it too near the atom that it is bonded to."], "notes_on_the_results": {"notes": ["DFT reaches this structure both by itself and after a learned potential has taken the relaxation's first steps. No distortion of lower symmetry was looked for, except any that an order of spins or orbitals brings, so the crystal may be unstable against one.", "The strongest bonds, judged by their lengths, form separate C₁₇H₁₅O₃SBr groups, and the shortest contact between those is H–H at 1.99 Å. Between atoms other than H it is C–O at 3.11 Å.", "No moments survive from a start with parallel spins.", "The band gap is indirect, from a point near k = (0.22, 0.09, 0.47) to the zone-boundary point k = (0, 0.5, 0.5). The least direct gap lies at a point near k = (0.27, 0.18, −0.11). Here k is in the reciprocal axes of the conventional cell."]}, "run_times": {"relaxation_and_ground_state": ["The learned potential PET-MAD, first guess at the structure, which DFT may not use (74 atoms): 76 s on 4 vCPUs (AMD EPYC).", "r²SCAN+rVV10 single point, 2 runs (74 atoms, 12 k-points, spin-polarised): 14 to 24 s each on 16 vCPUs.", "r²SCAN+rVV10 relaxation, 4 runs (74 atoms): from 22 s (12 k-points, 2 steps) to 39 s (60 k-points, 2 steps) on 16 vCPUs, summing to 2.1 min.", "r²SCAN+rVV10 single point with band energies, 3 runs (74 atoms, 12 k-points): from 20 s (bands at 60 k-points) to 49 s (bands at 70 k-points) on 16 vCPUs, summing to 95 s.", "Together these used 75 vCPU-minutes."]}}